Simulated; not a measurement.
{"formula": "Ca4H6O", "space_group": "P4_2/nmc", "property": "Bader charges", "method": {"name": "r²SCAN, with Bader's analysis of the density", "program": "our DFT code", "known_error": "In our tests on over 100 crystals, our DFT code's and VASP's mean charges of an element differed by 0.01 e in the median, and by about 0.3 e at most, in perchlorates, where our DFT code's match a calculation with all the electrons."}, "notes": ["A Bader charge is not an oxidation state: in a salt it's usually smaller, and in an alloy it also counts how the atoms share the space.", "Our own script averages the atoms' charges, and gives any maximum of the density on a bond between two like atoms of a non-metal or metalloid to those atoms.", "The remaining notes are on the crystal's structure and ground state.", "The gap in r²SCAN is typically 20 to 30% too narrow, by our tests."], "structure": {"origin_choice": 2, "cell": {"a": 7.592, "c": 5.465}, "sites": [["Ca", "8g", 0.25, 0.005, 0.0494], ["O", "2a", 0.75, 0.25, 0.75], ["H", "4d", 0.25, 0.25, 0.3033], ["H", "8f", 0.5338, 0.4662, 0.25]], "relaxed_in": "r²SCAN", "starting_structure": "a calculated one from the Alexandria database"}, "values": {"mean_charges_e": {"Ca": 1.51, "O": -1.49, "H": -0.76}, "mean_basin_volumes_Å3": {"Ca": 13.8, "O": 20.1, "H": 13.7}}, "ground_state": {"method": "r²SCAN", "program": "our DFT code", "energy_above_hull_meV_per_atom": 33, "magnetic_order": "none"}, "run_times": {"this_property": ["Our DFT code, r²SCAN single point with Bader charges (22 atoms, 175 k-points): 11 s on 4 vCPUs (AMD EPYC)."]}}